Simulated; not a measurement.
{"conductor": "TiSi2 (C54)", "space_group": "Fddd", "grain_boundary": "asymmetric 82° boundary (-1 3 -2)/(-1 0 1)", "guest": "C", "series": ["4.97 guests per nm² at the asymmetric 82° boundary (-1 3 -2)/(-1 0 1) of TiSi2 (C54)"], "method_of_the_energies": "Plane-wave PAW DFT in our DFT code, at 0 K, without vibrations or spin–orbit coupling. The periodic cell has 188 atoms, and two boundaries about 16 Å apart, which an inversion makes alike. r²SCAN relaxed its atoms (to 0.015 eV/Å, on a coarser mesh, and without the program's test for saddles) and its third vector. The energies are single points on a mesh of 24 k-points in the whole zone, in a single layer along the normal, with a Gaussian smearing of 0.15 eV extrapolated to none, and with the search for lower electronic states on. Those in PBEsol and RPBE are on r²SCAN's structures, scaled evenly to each method's own bulk volume. The plane waves fade out smoothly around 540 eV in r²SCAN, 510 eV in PBEsol and 510 eV in RPBE. The segregation energy is the mean cost of moving a guest to the boundary from the perfect crystal, so a negative one favours the boundary. In the perfect crystal the guest is taken as an added atom, and has the lowest of 3 forms that r²SCAN relaxed, in holes that a learned potential proposed. That cell is fixed, and has 144 sites and 66 k-points. Any of the host's formula units that are gained or lost count at the bulk's energy. The clean boundary has the same cutoffs and k-points.", "method_of_the_resistance": "Landauer transmission at zero bias between two semi-infinite perfect crystals, from plane-wave PAW DFT in our DFT code, in r²SCAN, PBEsol and LAK (the meta-GGA of Lebeda, Aschebrock and Kümmel), all on one structure. The junction's potential comes from a slab of 262 atoms, with about 15 Å or more of each crystal, k-points that span 38 Å or more, a Gaussian smearing of 0.1 eV and no search for lower electronic states. Each crystal's potential comes from a bulk run of its own. The plane waves fade out smoothly around 540 eV in r²SCAN, 510 eV in PBEsol and 570 eV in LAK. The conductance per area, G, is averaged over the electrons' energies at 300 K, with the atoms at rest, and is summed over 62 inequivalent k-points in r²SCAN, on a fixed mesh of 12×10. With G₁ and G₂ the perfect crystals' ballistic conductances, the specific resistance is 1/G − (1/G₁ + 1/G₂)/2, a formula that takes the arriving electrons' directions to be randomised. 1 fΩ m² is 10⁻¹⁵ Ω m². The junction is one boundary of the periodic cell, cut midway to the next on each side, and not relaxed again. The program's second, refined self-consistent run was left out.", "structure_found_by": "The clean boundary is the lowest that r²SCAN relaxed after a search on learned potentials. Each of its repeats was given 4 guests. 4 independent searches, and one more from their best, made 11,538 trials on the learned PET-MAD-XS, many with annealing, that varied the guests' places and the host's atoms. The learned PET-MAD ranked the best, and another learned potential annealed the lowest again. r²SCAN relaxed 17 candidates, and this is the lowest that ended soundly, as the relaxation's mesh ranked them. No larger repeat was tried, and the search kept the boundary to a layer about 10 Å thick. The host could rebuild, so the added resistance includes any change of the host's own form, and the segregation energy any gain that the clean boundary's search had missed.", "tests": "For three lone O and C atoms at such boundaries in Ru and Cu, finer meshes at the boundary changed the segregation energy by at most 0.025 eV (2.5%). A finer sum over k-points, with 15 Å of each crystal in place of 11, changed the added resistance by at most 3% of itself. Thicker grains weren't tested with a guest. Without one, grains about 1.7 times as thick changed the resistance by 7% in MoSi2, by 4% in Cu and by under 2% in seven other conductors. On 15 ordered grain boundaries in 11 conductors, 25 Å of each crystal in the slab changed the resistance by at most 0.5%. As a second code, SIESTA with TBtrans repeated 21 of our smaller general boundaries and faults in PBEsol, on the same structures and by the same formula. Of those, 9 had guests, and all were drawn at random. Our DFT code's whole resistance differed from SIESTA's by a median 0.9%, and by at most 19%.", "lab_check": "We found no usable measurement of what a known amount of an impurity adds to a boundary's resistance. On elemental metals' clean boundaries this method missed its lab check, as in earlier studies, since real polycrystals resisted up to several times as much. These energies haven't been compared with measurements.", "geometry": {"chosen": "At random, from the boundaries with unlike planes on the two sides that fit a small periodic cell, are turned by over 15° and lie over 10° from a symmetric one. It stands for a general boundary, but isn't a draw from a real film's.", "lower grain": {"plane": "(-1 3 -2)", "along_x": "[-3 -1 0]"}, "upper grain": {"plane": "(-1 0 1)", "along_x": "[0 -1 0]"}, "disorientation_deg": 82, "that_smallest_equivalent_rotation's_axis_from_the_boundary's_normal_deg": 90, "largest_strain_of_either_grain_in_the_plane_percent": 0.24, "r²SCAN_lattice_constants_A": [4.779, 8.228, 8.521]}, "guests_per_nm2": 4.97, "segregation_energy_eV": {"r²SCAN": -1.39, "PBEsol": -1.31, "RPBE": -1.3}, "resistance": {"r²SCAN": {"specific_resistance_fOhm_m2": 2.55, "conductance_per_fOhm_m2": 0.2428, "perfect_crystal's_ballistic_conductance_per_fOhm_m2": {"lower grain": 0.629, "upper grain": 0.645}, "percent_of_channels_reflected": {"lower grain": 61.4, "upper grain": 62.4}, "percent_that_must_reflect_for_want_of_a_channel_at_the_same_wavevector_of_this_cell": {"lower grain": 8.0, "upper grain": 10.0}, "change_in_the_resistance_on_every_other_k_point_percent": -2.3}, "PBEsol": {"specific_resistance_fOhm_m2": 2.54, "conductance_per_fOhm_m2": 0.2433, "perfect_crystal's_ballistic_conductance_per_fOhm_m2": {"lower grain": 0.629, "upper grain": 0.645}, "percent_of_channels_reflected": {"lower grain": 61.3, "upper grain": 62.3}, "percent_that_must_reflect_for_want_of_a_channel_at_the_same_wavevector_of_this_cell": {"lower grain": 7.0, "upper grain": 9.0}, "change_in_the_resistance_on_every_other_k_point_percent": -1.9}, "LAK": {"specific_resistance_fOhm_m2": 2.52, "conductance_per_fOhm_m2": 0.245, "perfect_crystal's_ballistic_conductance_per_fOhm_m2": {"lower grain": 0.634, "upper grain": 0.649}, "percent_of_channels_reflected": {"lower grain": 61.3, "upper grain": 62.2}, "percent_that_must_reflect_for_want_of_a_channel_at_the_same_wavevector_of_this_cell": {"lower grain": 8.0, "upper grain": 10.0}, "change_in_the_resistance_on_every_other_k_point_percent": -2.3}}, "its_range_across_methods_as_percent_of_their_mean": 1.1, "resistivity_that_one_such_boundary_across_a_line_every_10_nm_would_add_uOhm_cm": {"r²SCAN": 25.5, "PBEsol": 25.4, "LAK": 25.2}, "the_clean_boundary": {"r²SCAN_energy_J_m2": 1.03, "specific_resistance_fOhm_m2": {"r²SCAN": 2.01, "PBEsol": 2.01, "LAK": 1.97}}, "added_resistance": {"fOhm_m2": {"r²SCAN": 0.54, "PBEsol": 0.53, "LAK": 0.55}, "as_percent_of_the_clean": {"r²SCAN": 26.9, "PBEsol": 26.4, "LAK": 27.8}, "agreement": "Every method has the resistance rise.", "fOhm_m2_on_every_other_k_point": {"r²SCAN": 0.43, "PBEsol": 0.42, "LAK": 0.44}}, "the_boundary": {"about": "In r²SCAN, against the perfect crystal with as many atoms. An atom is disturbed if its dozen or so nearest neighbours lie, as a root mean square, over 0.25 Å from their places on either side, where one of the wrong element counts as missing. Those counts, the distances and the holes are of the host's atoms alone. A guest's neighbours reach to 1.25 times its shortest bond to another element, allowing for the atoms' sizes.", "guests": [{"height_over_the_boundary's_plane_A": 1.0, "neighbours_A": [["Si", 1.84], ["Si", 1.92], ["Si", 2.02], ["Ti", 2.31], ["Ti", 2.32], ["Ti", 2.39], ["Ti", 2.54]], "Voronoi_volume_A3": 9.5, "Bader_charge_e": -2.59}, {"height_over_the_boundary's_plane_A": 0.5, "neighbours_A": [["Si", 1.9], ["Si", 1.94], ["Si", 2.04], ["Ti", 2.21], ["Ti", 2.26], ["Ti", 2.33]], "Voronoi_volume_A3": 9.1, "Bader_charge_e": -2.52}, {"height_over_the_boundary's_plane_A": 0.3, "neighbours_A": [["Si", 1.97], ["Si", 1.98], ["Si", 2.03], ["Ti", 2.13], ["Ti", 2.14], ["Ti", 2.23]], "Voronoi_volume_A3": 9.1, "Bader_charge_e": -2.45}, {"height_over_the_boundary's_plane_A": 0.6, "neighbours_A": [["Si", 1.85], ["Si", 1.88], ["Si", 1.92], ["Si", 2.03], ["Ti", 2.47]], "Voronoi_volume_A3": 10.0, "Bader_charge_e": -2.7}], "the_guest_in_the_bulk": {"sort": "an added atom", "neighbours_A": [["Si", 1.92], ["Si", 1.92], ["Si", 2.01], ["Si", 2.01], ["Ti", 2.49], ["Ti", 2.5], ["Ti", 2.58], ["Ti", 2.58]], "Voronoi_volume_A3": 8.9, "Bader_charge_e": -2.7}, "with_the_guests": {"repeat's_area_A2": 80.5, "excess_volume_A3_per_A2": 0.14, "disturbed_atoms_per_nm2": 31.0, "thickness_of_their_layer_A": 4.1, "change_in_pairs_within_2.99_A_per_nm2": {"Si–Si": -2.5, "Si–Ti": -12.4, "Ti–Ti": 3.7}, "shortest_distances_A": {"Si–Si": {"here": 2.41, "in_the_bulk": 2.52}, "Si–Ti": {"here": 2.46, "in_the_bulk": 2.55}, "Ti–Ti": {"here": 2.96, "in_the_bulk": 3.19}}, "roomiest_hole's_distance_to_its_atoms_A": {"here": 2.07, "in_the_bulk": 1.74}}, "clean": {"repeat's_area_A2": 80.5, "excess_volume_A3_per_A2": 0.04, "disturbed_atoms_per_nm2": 29.8, "thickness_of_their_layer_A": 3.9, "change_in_pairs_within_2.99_A_per_nm2": {"Si–Si": 1.2, "Si–Ti": -9.9, "Ti–Ti": 3.7}, "shortest_distances_A": {"Si–Si": {"here": 2.42, "in_the_bulk": 2.52}, "Si–Ti": {"here": 2.44, "in_the_bulk": 2.55}, "Ti–Ti": {"here": 2.93, "in_the_bulk": 3.19}}, "roomiest_hole's_distance_to_its_atoms_A": {"here": 2.03, "in_the_bulk": 1.74}}}, "structure": {"repeat_in_the_plane_A": [[8.2465, 0.0, 0.0], [0.0123, 9.7648, 0.0]], "lower_crystal": {"fills_the_heights_below_A": 0.0, "vectors_A": [[-8.2465, 0.0, 0.0], [-0.0123, -9.7648, 0.0], [-2.0619, -4.3021, 1.0387]], "atoms_A": [["Ti", 2.086, 9.994, 2.598], ["Ti", 4.146, 7.554, 2.596], ["Si", 6.868, 4.547, 1.585], ["Si", 5.539, 5.679, 3.609], ["Si", 5.526, 6.378, 0.493], ["Si", 2.767, 8.729, 4.7]]}, "atoms_between_A": [["Si", 5.525, 6.376, 0.489], ["Si", 3.465, 8.823, 0.489], ["Ti", 0.011, 6.394, 0.517], ["Ti", 6.198, 8.827, 0.52], ["Si", 0.687, 8.847, 0.54], ["Si", 2.74, 6.407, 0.542], ["Si", 3.453, 2.082, 1.53], ["Si", 1.396, 4.523, 1.541], ["Ti", 4.13, 4.538, 1.564], ["Ti", 6.192, 2.097, 1.565], ["Si", 6.863, 4.555, 1.585], ["Si", 0.685, 2.105, 1.587], ["Si", 7.6, 0.2, 2.546], ["Si", 1.417, 7.53, 2.558], ["Ti", 4.155, 7.544, 2.589], ["Ti", 2.072, 0.217, 2.592], ["Si", 4.804, 0.232, 2.601], ["Si", 6.884, 7.563, 2.618], ["Si", 7.595, 3.249, 3.581], ["Si", 5.542, 5.683, 3.609], ["Ti", 2.08, 3.271, 3.643], ["Ti", 0.031, 5.702, 3.665], ["Si", 4.8, 3.27, 3.666], ["Si", 2.745, 5.731, 3.682], ["Si", 3.461, 1.359, 4.604], ["Si", 5.565, 8.676, 4.616], ["Ti", 6.212, 1.366, 4.625], ["Si", 0.689, 1.389, 4.659], ["Ti", 0.054, 8.683, 4.667], ["Si", 2.772, 8.699, 4.683], ["Si", 3.462, 4.446, 5.682], ["Ti", 6.192, 4.438, 5.691], ["Si", 0.686, 4.448, 5.748], ["Si", 6.911, 6.87, 5.776], ["Si", 1.445, 6.814, 5.791], ["Ti", 4.174, 6.89, 5.814], ["Si", 7.568, 2.501, 6.579], ["Si", 4.791, 2.558, 6.641], ["Si", 1.426, 0.052, 6.653], ["Ti", 4.185, 0.087, 6.689], ["Si", 6.922, 0.06, 6.719], ["Ti", 2.061, 2.547, 6.732], ["Si", 5.663, 8.055, 7.805], ["Si", 7.481, 5.654, 7.912], ["Si", 2.855, 8.075, 7.957], ["Ti", 0.147, 8.056, 7.98], ["Si", 4.721, 5.726, 8.001], ["Ti", 1.993, 5.599, 8.069], ["Si", 3.59, 3.546, 8.486], ["Si", 0.45, 3.628, 8.494], ["Si", 5.627, 1.26, 8.548], ["Ti", 6.135, 3.708, 8.582], ["Si", 2.736, 1.018, 8.59], ["Ti", 0.02, 1.18, 8.671], ["C", 3.532, 6.68, 9.264], ["C", 0.314, 6.371, 9.484], ["C", 5.895, 8.276, 9.658], ["C", 0.207, 9.104, 10.048], ["Ti", 2.035, 2.752, 10.406], ["Ti", 1.949, 7.511, 10.434], ["Ti", 4.154, 0.096, 10.435], ["Si", 6.75, 0.168, 10.444], ["Ti", 3.937, 5.019, 10.528], ["Si", 7.397, 7.446, 10.528], ["Si", 4.852, 2.566, 10.555], ["Si", 7.48, 2.615, 10.607], ["Si", 6.7, 4.96, 10.636], ["Si", 1.147, 5.097, 10.68], ["Si", 4.653, 7.395, 10.718], ["Si", 1.592, 0.312, 10.747], ["Ti", 8.235, 8.827, 12.566], ["Si", 3.4, 1.408, 12.606], ["Ti", 6.159, 1.454, 12.616], ["Si", 2.783, 8.727, 12.627], ["Ti", 6.135, 6.346, 12.627], ["Si", 2.725, 3.846, 12.648], ["Ti", 8.177, 3.95, 12.649], ["Si", 0.676, 1.524, 12.663], ["Si", 5.371, 3.89, 12.666], ["Si", 3.313, 6.286, 12.686], ["Si", 5.437, 8.793, 12.69], ["Si", 0.668, 6.377, 12.72], ["Ti", 2.037, 0.311, 14.684], ["Ti", 4.061, 2.735, 14.7], ["Si", 7.492, 0.312, 14.701], ["Ti", 4.083, 7.634, 14.7], ["Si", 6.879, 7.646, 14.707], ["Ti", 2.003, 5.184, 14.711], ["Si", 6.855, 2.747, 14.712], ["Si", 4.815, 0.312, 14.724], ["Si", 4.799, 5.18, 14.726], ["Si", 7.454, 5.199, 14.731], ["Si", 1.314, 7.649, 14.732], ["Si", 1.281, 2.739, 14.735]], "upper_crystal": {"fills_the_heights_above_A": 15.75, "vectors_A": [[0.0062, 4.8824, 0.0], [-8.2465, 0.0, 0.0], [4.1222, -1.1683, 2.0842]], "atoms_A": [["Ti", 2.019, 5.195, 14.709], ["Ti", 4.077, 2.754, 14.708], ["Si", 7.476, 0.312, 14.709], ["Si", 4.796, 0.312, 14.709], ["Si", 6.86, 2.754, 14.708], ["Si", 1.294, 2.754, 14.708]]}}, "run_times": ["search for the boundary's low forms, on the learned potentials PET-MAD-XS and PET-MAD, 5 runs: 5,460 to 5,491 s each on 32 vCPUs (AMD EPYC).", "anneals by molecular dynamics, and relaxations with a learned potential, and not DFT (188 atoms): 609 s on one shared H100.", "r²SCAN relaxation of a form of the boundary, in our DFT code, 17 runs (188 atoms): 158 to 1,113 s each on 16 vCPUs (AMD EPYC, Intel Xeon, Intel Xeon 6975P-C).", "r²SCAN single points of the grains' perfect crystals, in our DFT code, 2 runs (6 atoms): 7 to 14 s each on one H100.", "r²SCAN relaxation of the clean boundary, in our DFT code (180 atoms): 10 s on one H100.", "relaxations of the guest in the perfect crystal's holes, on the learned potential PET-MAD (145 atoms): 214 s on 32 vCPUs (AMD EPYC).", "r²SCAN relaxation of the guest in the perfect crystal, in our DFT code, 2 runs (145 atoms): 11 to 12 s each on one H100.", "r²SCAN relaxation of the guest in the perfect crystal, in our DFT code (145 atoms): 134 s on 16 vCPUs (AMD EPYC).", "r²SCAN single point of the perfect supercell, in our DFT code (144 atoms): 43 s on 16 vCPUs (AMD EPYC).", "r²SCAN single point of the guest in the perfect crystal, in our DFT code (145 atoms): 56 s on one H100.", "r²SCAN single point of the perfect supercell, in our DFT code (144 atoms): 47 s on one H100.", "PBEsol relaxation of the bulk, in our DFT code (6 atoms): 30 s on 16 vCPUs (AMD EPYC).", "PBEsol single point of the guest in the perfect crystal, in our DFT code (145 atoms): 41 s on one H100.", "PBEsol single point of the perfect supercell, in our DFT code (144 atoms): 27 s on one H100.", "RPBE relaxation of the bulk, in our DFT code (6 atoms): 29 s on 16 vCPUs (AMD EPYC).", "RPBE single point of the guest in the perfect crystal, in our DFT code (145 atoms): 33 s on one H100.", "RPBE single point of the perfect supercell, in our DFT code (144 atoms): 27 s on one H100.", "r²SCAN single point of the bicrystal with its guests, in our DFT code (188 atoms): 46 s on one H100.", "PBEsol single point of the bicrystal with its guests, in our DFT code (188 atoms): 27 s on one H100.", "PBEsol single points of the grains' perfect crystals, in our DFT code (6 atoms): 14 s on one H100.", "RPBE single point of the bicrystal with its guests, in our DFT code (188 atoms): 25 s on one H100.", "RPBE single points of the grains' perfect crystals, in our DFT code (6 atoms): 13 s on one H100.", "r²SCAN single point of the bicrystal, in our DFT code (180 atoms): 41 s on one H100.", "PBEsol single point of the bicrystal, in our DFT code (180 atoms): 22 s on one H100.", "RPBE single point of the bicrystal, in our DFT code (180 atoms): 25 s on one H100.", "r²SCAN transmission in our DFT code, 2 runs (258 to 262 atoms): 101 to 102 s each on one H100.", "PBEsol transmission in our DFT code, 2 runs (258 to 262 atoms): 84 to 87 s each on one H100.", "LAK transmission in our DFT code, 2 runs (258 to 262 atoms): 111 to 112 s each on one H100.", "r²SCAN relaxation of the boundary with its guests taken out again, in our DFT code (180 atoms): 19 s on one H100."]}